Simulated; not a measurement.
{"property": "XPS core-level shifts at a defect", "host": "diamond", "formula": "C", "space_group": "Fd-3m", "defect": "O on a site of C next to a vacancy of C", "symbol": "O_C–v_C(+2)", "charge": 2, "series": ["Core-level shifts of O in diamond", "Core-level shifts of the host's atoms around a guest on a site of C next to a vacancy of C in diamond"], "method": "Every value is calculated by DFT, and not measured, in the plane-wave PAW program VASP 6.6.1. The cell has 216 sites, on a lattice from r²SCAN in our DFT code, with one mean-value k-point, a cutoff of 410 eV and the PAW files C and O. The start is the lowest state of this charge in an earlier search of many sites, shapes and spins, in r²SCAN and HSE06. Its relaxation is in the meta-GGA r²SCAN, as a closed shell. That state's bonds, charges and core levels are used to choose at most three atoms, within 5.5 Å of the defect. On that structure, r²SCAN, the screened hybrid HSE06 and the GGA PBEsol give each one's binding energy as the difference of two total energies (ΔSCF), without and with a whole core hole. Its electron leaves the cell, the valence electrons relax, and the atoms and the other core electrons are held. The hole has no spin, and there is no spin–orbit coupling. Such an energy holds a constant of the PAW file, so only its shift is given, from a reference in the same supercell. Our own code aligns each cell with the perfect one by its far atoms' core levels, and takes out the potential of a charged defect's images, as Kumagai and Oba's point charges (Phys. Rev. B 89, 195205) in the crystal's calculated static permittivity. The warm-ups start from neutral atoms' density, which in a charged cell draws a harmless warning from VASP's mixer (BRMIX).", "definitions": "A positive shift is to a higher binding energy. It's that between two peaks of one sample, with one Fermi level, in the limit of few defects. A defect that moves the Fermi level also moves all the peaks together, which isn't counted. A charged defect's own potential is counted, with no screening by free carriers or by a nearby defect of the other sign. The initial-state part is from the Kohn–Sham core level in the ground state, and the screening part is the rest, which is negative where the electrons screen the hole better than at the reference. The final state is the one that an SCF with a closed shell reached, and there are no satellites, widths or intensities. Few atoms lie beside a dilute defect, so a shift doesn't show that its peak could be seen. A small v is a vacancy.", "lab_check": "This method missed its lab check, whose mark was a mean miss of 25%. On 36 shifts of a host's atom with one or two known bonds changed, r²SCAN's mean miss was 0.63 eV, or 56% of the measured shifts' mean size (59% in HSE06 and 52% in PBEsol). Of the 34 that were measured at 0.3 eV or more, it gave 33 the right sign and 1 almost no shift, but it gave the smaller shift of Si–H in silicon the wrong sign. All are lines of O, C, Si, Ge or As, so no metal's line was checked, and none was measured at a lone defect in a bulk crystal. They are of the same bond at a surface, at an interface or in a film, where its strain, screening and charge differ. Our shift was too large in 13 of the 14 where our defect was charged (mostly O–H), and too small in 15 of the 22 where it was neutral. On 6 shifts between two forms of a guest, mostly in heavily doped or implanted samples, r²SCAN's mean miss was 2.55 eV (89%), with every sign right. Most of that miss is from two shifts in SiO₂ between forms of opposite charge, which it made about 2.5 times too large.", "known_error": "In our tests in r²SCAN, a cell about twice as large moved 35 shifts at 16 charged defects by a mean 0.02 eV (1.5% of their mean size) and at most 0.08, and 12 shifts at 6 neutral ones by a mean 0.04 eV (6%) and at most 0.15, at a deep defect in silicon. A cutoff of 600 eV with harder PAW files for the light elements moved 20 shifts by a mean 0.01 eV (0.7%). Like atoms' core levels in the perfect cells differ by up to 0.04 eV, and mostly by under 0.01, so a shift of under 0.1 eV means little. Searching 61 defects again, with three times the random moves, found a lower state at 7 of their 183 stable charges (4%).", "notes": ["With one k-point, atoms that should be alike beside a deep defect in silicon can differ in their places and shifts, and the most shifted of them is the one given. This host has shown the same error."], "lines": [{"line": "O 1s", "atom": "O1", "which": "the defect's own O", "neighbours_in_r²SCAN": "3 C at 1.55 to 1.56 Å", "against": "the line of O_i(0) in the same crystal", "shift_eV": {"r²SCAN": 3.87, "HSE06": 4.07, "PBEsol": 3.79}, "agreement_between_methods": "The three methods agree on the sign. They span 0.28 eV, or 7% of their mean size.", "parts_in_r²SCAN_eV": {"initial_state": 5.32, "screening": -1.45}, "alignment_and_images_included_in_r²SCAN_eV": 1.05, "reference_sites_in_r²SCAN": [{"neighbours": "2 C at 1.27 Å"}]}, {"line": "C 1s", "atom": "C4", "which": "the C whose bonds the defect changes most, or one of several such, which is on or near a site of its own, 1.6 Å from the nearest part of the defect", "neighbours_in_r²SCAN": "3 C at 1.52 to 1.53 Å and 1 O at 1.56 Å", "against": "the line of C in the perfect crystal", "shift_eV": {"r²SCAN": 3.25, "HSE06": 3.45, "PBEsol": 3.14}, "agreement_between_methods": "The three methods agree on the sign. They span 0.31 eV, or 9% of their mean size.", "parts_in_r²SCAN_eV": {"initial_state": 3.3, "screening": -0.05}, "alignment_and_images_included_in_r²SCAN_eV": 1.08, "reference_sites_in_r²SCAN": [{"neighbours": "4 C at 1.54 Å"}]}], "structure_in_r²SCAN": {"shape": "One O lies on a 4-fold site of C, with 3 C at 1.55 to 1.56 Å. A 4-fold site of C is empty, 1.67 Å from the O.", "largest_force_eV_per_Å": 0.03, "triplet_above_the_closed_shell_at_this_structure_and_k_point_eV": 1.07, "nearest_and_most_shifted_atoms": {"columns": "atom, x, y and z (Å from the defect's middle), and initial-state shift (eV; C 1s and O 1s) from its own site in the perfect crystal, or for one of the defect's own atoms from its reference", "rows": ["O1 0.484 -0.484 0.482 +5.32", "C2 1.344 -1.344 -0.485 +3.29", "C3 1.343 0.487 1.345 +3.30", "C4 -0.487 -1.344 1.345 +3.30", "C5 -1.452 1.452 0.438 +1.89", "C6 -1.457 -0.443 -1.450 +1.81", "C7 0.442 1.458 -1.450 +1.81", "C8 2.203 -2.203 0.419 +1.41", "C9 2.203 -0.419 2.204 +1.41", "C10 0.418 -2.203 2.204 +1.41", "C11 1.264 0.480 -2.239 +1.59", "C12 -0.480 -1.264 -2.239 +1.59", "C13 -2.242 0.478 1.265 +1.60", "C14 -0.478 2.243 1.265 +1.60", "C15 -2.243 -1.264 -0.476 +1.59", "C16 1.264 2.243 -0.476 +1.59", "C17 0.398 1.356 2.175 +1.65", "C18 -1.356 -0.398 2.175 +1.65"]}, "references": {"O_i(0)": "One O lies 0.88 Å from a 4-fold site of C, with 2 C at 1.27 Å. Of the host's other atoms, these have drawn apart: C–C from 1.54 to 2.38 Å."}, "primitive_cell_Å": ["0.0000 1.7799 -1.7799", "-1.7799 -1.7799 0.0000", "0.0000 1.7799 1.7799"], "supercell_matrix": [[-3, 0, 3], [-3, 0, -3], [-3, -6, -3]], "nearest_image_Å": 10.7}, "run_times": ["r²SCAN relaxation in VASP, with core levels and a triplet's single point, 2 runs (215 to 217 atoms): 361 to 457 s each on 16 vCPUs (AMD EPYC).", "r²SCAN relaxation of the perfect cell in VASP, with core levels and Bader charges (216 atoms): 156 s on 16 vCPUs (AMD EPYC).", "r²SCAN single point in VASP, and its Bader charges in critic2 (216 atoms): 141 s on 16 vCPUs (AMD EPYC).", "r²SCAN single points without a core hole and with each, in VASP, from a semilocal warm-up, 3 runs (215 to 217 atoms): 153 to 325 s each on 16 vCPUs (AMD EPYC, Intel Xeon).", "HSE06 single point without a core hole, in VASP, from a semilocal warm-up, 3 runs (215 to 217 atoms): 314 to 385 s each on 16 vCPUs (AMD EPYC).", "HSE06 single point with a core hole, in VASP, from a semilocal warm-up, 4 runs (215 to 217 atoms): 318 to 476 s each on 16 vCPUs (AMD EPYC, Intel Xeon).", "PBEsol single points without a core hole and with each, in VASP, from a semilocal warm-up, 3 runs (215 to 217 atoms): 142 to 187 s each on 16 vCPUs (AMD EPYC).", "PBEsol single point without a core hole, in VASP, from a semilocal warm-up (216 atoms): 80 s on 16 vCPUs (AMD EPYC)."]}